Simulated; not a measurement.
{"formula": "NiMn2Te6", "space_group": "P-31m", "property": "plasma frequency and Fermi velocity", "method": {"name": "r²SCAN+rVV10", "program": "The DFT code and BoltzTraP2 26.3.1", "known_error": "In our tests on 28 metals, its plasma frequencies missed the measured ones by 13% in the median and were mostly too high, most of all in the magnets Fe and FeSn, at 1.7 and 2.6 times the measured."}, "notes": ["BoltzTraP2 interpolated the bands from 2190 irreducible k-points. The sums over the Fermi surface are at 300 K, without spin–orbit coupling. The plasma frequency is Drude's, unscreened. All electrons are taken to have one mean free path λ, which isn't calculated. Correlations that make electrons heavier are left out.", "These are the figures of the magnetic order that is given, and can change much with that order.", "The remaining notes are on the crystal's structure and ground state.", "r²SCAN+rVV10 can give a metal moments that are too large, or that the real one lacks, and can choose the wrong order."], "values": {"plasma_frequency_eV": 3.54, "rms_fermi_velocity_1e5_m_per_s": 5.51, "resistivity_times_mean_free_path_1e-16_ohm_m2": 23.1, "lowest_plasma_frequency_eV": 3.42, "highest_plasma_frequency_eV": 3.78, "resistivity_times_mean_free_path_along_best_axis_1e-16_ohm_m2": 20.4, "resistivity_times_mean_free_path_along_worst_axis_1e-16_ohm_m2": 24.8, "spin_polarisation_of_current_percent": 54}, "structure": {"cell": {"a": 6.765, "c": 5.751}, "sites": [["Ni", "1a", 0, 0, 0], ["Mn", "2c", "1/3", "2/3", 0], ["Te", "6k", 0.3212, 0, 0.2485]], "relaxed_in": "r²SCAN+rVV10", "starting_structure": "a calculated one from the Alexandria database"}, "ground_state": {"method": "r²SCAN+rVV10", "program": "dft", "energy_above_hull_meV_per_atom": 36, "magnetic_order": "ferromagnetic"}, "notes_on_the_results": {"notes": ["The plasma frequency is 3.42 eV in the ab plane and 3.78 along c, with a root mean square of 3.54.", "The resistivity times λ is 24.8 × 10⁻¹⁶ Ω m² in the ab plane and 20.4 along c, with a harmonic mean of 23.1.", "The mean plasma frequency is 3.11 eV for the majority spin and 1.70 eV for the minority spin, which add in squares. In these sums the two spins have 0.32 and 0.08 states per eV and atom, with root-mean-square velocities of 5.37 and 6.07 × 10⁵ m/s. With one relaxation time, the current's spin polarisation is 54%, in favour of the majority spin."]}, "run_times": {"this_property": ["r²SCAN+rVV10 single point with band energies, 13 runs (9 atoms, 576 k-points, spin-polarised): from 18 s (bands at 52 k-points) to 56 s (bands at 320 k-points) on 16 vCPUs (AMD EPYC), summing to 7.5 min.", "BoltzTraP2, band interpolation and Boltzmann transport, 5 runs (9 atoms, 12 bands): from 11 s (52 irreducible k-points) to 41 s (2,190 irreducible k-points) on 4 vCPUs (AMD EPYC), summing to 90 s.", "Together these used 2.1 vCPU-hours."]}}